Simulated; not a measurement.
{"formula": "YPt2CuAl", "space_group": "I-4m2", "property": "orbital make-up of the electronic states", "method": {"name": "r²SCAN, with Löwdin's projections of the states", "program": "our DFT code", "known_error": "In our tests on 61 crystals, our DFT code and VASP agreed within 0.05 eV on a centre and 1 point on a share nine times in ten, but another choice of orbitals often changes a share by 10 to 60% of itself, and typically moves a centre by 0.1 eV, or by 0.3 for an early metal's d and 0.7 for a metal's p."}, "notes": ["Our DFT code projects the states on free atoms' orbitals, made orthogonal by Löwdin's method, and our own script averages over energy, so counts and shares are approximate.", "A shell's centre is the mean energy of the middle 80% of its filled states, over all its element's atoms, and its marks are the means around their 10% and 90% points. Its count includes its share of the bonds, so a formally empty shell has one too.", "Energies are from the Fermi level, and states are counted down to −12 eV, or −17 for Y 4d and Al 3p. A shell may have gaps between its marks, so its centre is a mean and needn't be a level. Weight in a distant band can pull a mark far out, and the centre too.", "Densities of states are of both spins, and are converged to about 5%, except beside narrow peaks and in dips. Those at the Fermi level are averaged over about 0.1 eV, so beside a steep edge they take in its tail.", "The rest of the states lies in shells that aren't named, such as most elements' outer s, or in no orbital, as between the atoms. Most metals' empty p shells aren't projected on, so their neighbours' counts and shares take in part of that weight.", "The d shell of Y is wide enough to take in part of the neighbours' states, so its weight in the filled states and at the Fermi level can be too high.", "These states are calculated without spin–orbit coupling, which would split Pt 5d."], "structure": {"cell": {"a": 3.798, "c": 12.275}, "sites": [["Y", "2a", 0, 0, 0], ["Pt", "4e", 0, 0, 0.389], ["Cu", "2c", 0, 0.5, 0.25], ["Al", "2d", 0, 0.5, 0.75]], "relaxed_in": "r²SCAN", "starting_structure": "a calculated one from the Alexandria database"}, "values": {"filled_shells": {"Y 4d": {"electrons_per_atom": 1.9, "centre_eV": -3.14, "lower_mark_eV": -5.7, "upper_mark_eV": -0.5}, "Pt 5d": {"electrons_per_atom": 9.1, "centre_eV": -3.7, "lower_mark_eV": -5.1, "upper_mark_eV": -1.8}, "Cu 3d": {"electrons_per_atom": 9.7, "centre_eV": -2.85, "lower_mark_eV": -4.5, "upper_mark_eV": -1.6}, "Al 3p": {"electrons_per_atom": 2.2, "centre_eV": -3.98, "lower_mark_eV": -6.7, "upper_mark_eV": -0.5}}, "states_at_the_fermi_level_per_eV_per_atom": 0.4, "mean_states_per_eV_per_atom_in_ranges_from_the_fermi_level": {"−1.5 to 0 eV": 0.39, "−0.3 to 0 eV": 0.38, "0 to 0.3 eV": 0.44, "0 to 1.5 eV": 0.46}, "shares_at_the_fermi_level_percent": {"Y 4d": 24, "Al 3p": 21, "Pt 5d": 19, "Cu 3d": 6, "the rest": 29}, "states_at_the_fermi_level_per_eV_per_atom_of_its_element": {"Y 4d": 0.49, "Pt 5d": 0.19, "Cu 3d": 0.13, "Al 3p": 0.42}}, "ground_state": {"method": "r²SCAN", "program": "our DFT code", "energy_above_hull_meV_per_atom": 86, "magnetic_order": "none"}, "notes_on_the_results": {"notes": ["Within 1.5 eV of the Fermi level the density of states, per eV and atom and averaged over about 0.1 eV, is highest (0.52) at the lower end of that range. Within 1.5 eV of the Fermi level it is lowest (0.33) at −1.10 eV."]}, "run_times": {"this_property": ["Our DFT code, r²SCAN single point with density of states (5 atoms, 10×10×10 k-mesh, 18×18×18 k-mesh for the density of states): 18 s on 16 vCPUs (AMD EPYC)."]}}